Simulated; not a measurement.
{"formula": "Na3LaSc2Te6", "space_group": "C2/m", "property": "electric field gradients and quadrupole couplings", "method": {"name": "r²SCAN+rVV10", "program": "dft", "known_error": "In our tests on 74 crystals, 83 quadrupole couplings of various elements lay typically 10% from the measured ones, and within 25% four times in five, though small ones can be far off."}, "notes": ["The gradients are for atoms at rest. Vzz is the tensor's principal value of largest size. A coupling is the size of eQVzz/h, for the isotope's tabulated quadrupole moment Q (Stone, IAEA, INDC(NDS)-0833, 2021). A site's number counts its element's sites in the structure's order.", "Spin–orbit coupling is left out, which can move the gradients at and beside Te. In our tests it moved some heavy elements' by next to nothing, and Bi's in Bi₂Se₃ by over half.", "The remaining notes are on the crystal's structure and ground state.", "The gap in r²SCAN+rVV10 is typically 20 to 30% too narrow, by our tests.", "With spin–orbit coupling a gap in r²SCAN+rVV10 is usually too narrow, so it needn't be nearer the real one than the gap without."], "structure": {"cell": {"a": 7.538, "b": 13.07, "c": 7.823, "beta": 108.93}, "sites": [["Na", "2a", 0, 0, 0], ["Na", "4g", 0, 0.3412, 0], ["La", "2d", 0, 0.5, 0.5], ["Sc", "4h", 0, 0.1681, 0.5], ["Te", "4i", 0.2201, 0, 0.729], ["Te", "8j", 0.2443, 0.1782, 0.2695]], "relaxed_in": "r²SCAN+rVV10", "starting_structure": "a calculated one from the Alexandria database"}, "values": {"sites": {"Na1": {"Vzz_1e21_V_per_m2": -0.55, "asymmetry": 0.02, "Vzz_axis": "towards a neighbouring Te", "isotope": "23Na", "quadrupole_coupling_size_MHz": 1.37, "highest_NQR_line_MHz": 0.687}, "Na2": {"Vzz_1e21_V_per_m2": 0.29, "asymmetry": 0.42, "Vzz_axis": "towards a neighbouring Te", "isotope": "23Na", "quadrupole_coupling_size_MHz": 0.736, "highest_NQR_line_MHz": 0.379}, "La": {"Vzz_1e21_V_per_m2": 1.91, "asymmetry": 0.1, "isotope": "139La", "quadrupole_coupling_size_MHz": 9.54, "highest_NQR_line_MHz": 2.04}, "Sc": {"Vzz_1e21_V_per_m2": -0.26, "asymmetry": 0.09, "isotope": "45Sc", "quadrupole_coupling_size_MHz": 1.39, "highest_NQR_line_MHz": 0.297}, "Te1": {"Vzz_1e21_V_per_m2": -7.62, "asymmetry": 0.14}, "Te2": {"Vzz_1e21_V_per_m2": -7.16, "asymmetry": 0.24}}}, "ground_state": {"method": "r²SCAN+rVV10", "program": "dft", "energy_above_hull_meV_per_atom": 17, "magnetic_order": "none"}, "run_times": {"this_property": ["r²SCAN+rVV10 single point with electric field gradients (12 atoms, 108 k-points): 21 s on 16 vCPUs (Intel Xeon)."]}}